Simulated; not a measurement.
{"material": "amorphous SiO₂/largely crystalline HfO₂ with an oxide layer of Bi, at 3.6×10¹⁴ cations/cm²", "family": "thinner and thicker dipole layers between amorphous silica and largely crystalline hafnia", "design": {"dopant": "Bi", "codopant": null, "share": 50, "cations": 4}, "added_cations_1e14_per_cm2": {"Bi": 3.63}, "method": "Learned potentials made this structure. NEP89 quenched the two films, and PET-MAD relaxed them, and then, with every mass set to 25 u, melted the middle of the stack at 5000 K, held it at 3200 K for 4.5 ps, cooled it to 1400 K in 9 ps and then to 100 K, and relaxed it. r²SCAN at 500 eV (PAW, Γ point, dipole correction) then relaxed it for up to 12 steps, towards 0.12 eV/Å. Atoms tagged 0 stayed where the potentials put them, and those tagged 2 moved as one body. The undoped stacks' and crystalline oxides' values were calculated beforehand in the DFT code, with the same PAW files. A threshold shift is the vacuum step of a blank, which is the same stack with a layer of HfO₂, less this stack's. The blank's layer has as many cations as this one. What HSE06 adds to the blank is taken from a blank with eight. No cell was tested for whether bonds still join the silica to the hafnia.", "check_against_measurements": "At this dose the method failed its check. With La, Al and Y, mean shifts from the blank were 0.165 V off, where predicting no shift gives 0.166, though the three came out in the measured order. From the stack with no layer, which wasn't the check's zero, they were 0.05 V off. The measured values were interpolated or scaled from other doses, and the other elements and quantities are unchecked at this one. No measured shift was compared for Bi.", "limits": "There is no silicon channel, gate metal or fixed charge, and the layer was put at the interface by hand. The potentials have no explicit long-range electrostatics. PET-MAD's energies favour large dipoles more than r²SCAN's do, so it probably exaggerates differences between layers. The slab's free faces can set its gap. The melt's height is fixed by an assumed volume for each oxide, which the added thickness mostly repeats.", "note": "This is one small glass. Its step scatters from glass to glass by 0.6 to 1.2 V, depending on the layer, so only the mean of many is a prediction. A state's shares are as the DFT code divides it among the atoms, and another division would give other shares.", "zero_of_the_shifts": "The blank only adds HfO₂ to HfO₂, which should shift nothing, yet its vacuum step lies 0.21 ± 0.05 V from that of the stack with no layer, for an unknown cause. So the zero of these shifts is unsure by about that much, and those from the blank were mostly more negative than the measured ones.", "threshold_shift_of_all_cells_V": {"mean": -0.483, "standard_error": 0.069, "cells": 128, "mean_from_the_stack_with_no_layer": -0.269}, "r2SCAN": {"vacuum_step_hafnia_less_silica_eV": -2.281, "slab_gap_eV": 3.485, "highest_filled_state_shares": {"O": 0.77, "Si": 0.02, "Hf": 0.03, "Bi": 0.18}, "lowest_empty_state_shares": {"O": 0.44, "Si": 0.01, "Hf": 0.11, "Bi": 0.45}, "threshold_shift_V": 0.575, "largest_force_left_eV_per_angstrom": 0.094, "dopants": {"Bi": {"effective_coordination_number": 3.93, "oxygen_bond_angstrom": 2.215, "share_of_its_oxygens_on_Si": 0.5, "share_of_its_oxygens_on_Hf": 0.56}}, "Si_O_Si_bridges": 44, "oxygens_on_one_Si": 8, "O_O_bonds": 0}, "structure_from_the_learned_potentials": {"cell_angstrom": [10.5, 10.5, 28.0], "elements": "O O O O O Si Si O Si Si Si Si O O O O O O Si O O O Si O Si Si O Si Si O O O O O O Si O O O O Si O O O O Si Si Si O O O Si Si Si O O O O O O O Si O O O Si O O Si Si O O Hf Hf O Hf Hf O Hf O O O O O Hf O O O O Hf O O Hf Hf Hf Hf Hf O Hf O O Hf Hf O O O O O O O O Hf O O Hf O Hf O O O O O Hf O O Hf O O O O O Hf O O O O Hf O Hf O O O Hf O O O O Bi Bi O O O Bi Bi", "tags": "1110001010101101001111000100110001011100111010110101001111011100011100002121211222111211111221211111222121112222222222212111111221222111211212221111111111", "positions_angstrom": [[7.131, 0.681, 9.213], [0.987, 7.863, 9.288], [7.861, 7.536, 12.01], [3.056, 2.138, 5.192], [9.836, 2.84, 7.485], [6.588, 8.017, 8.441], [8.872, 6.296, 11.988], [6.633, 6.939, 7.237], [2.571, 8.208, 9.096], [5.746, 5.693, 6.749], [6.43, 5.155, 13.197], [9.728, 3.36, 5.93], [9.144, 9.864, 10.404], [4.663, 1.307, 13.026], [7.892, 8.933, 8.287], [2.572, 1.452, 11.22], [4.562, 0.267, 6.359], [6.863, 2.815, 7.425], [6.3, 7.508, 11.529], [0.973, 3.293, 11.97], [5.673, 6.11, 12.087], [6.333, 7.422, 9.911], [1.737, 2.535, 6.026], [1.404, 1.349, 7.102], [3.181, 6.99, 6.605], [0.431, 6.4, 9.817], [0.522, 5.616, 8.434], [4.098, 9.515, 7.226], [10.056, 9.926, 11.724], [3.169, 9.839, 12.586], [2.936, 9.624, 8.377], [5.341, 8.984, 8.115], [10.031, 4.957, 6.055], [0.076, 0.927, 11.984], [1.696, 6.51, 6.204], [1.026, 1.927, 11.125], [3.226, 8.237, 10.566], [2.375, 7.343, 12.889], [3.284, 7.019, 8.239], [5.412, 4.876, 8.111], [3.82, 0.649, 11.811], [0.547, 1.847, 9.584], [5.827, 3.651, 13.252], [1.871, 3.975, 6.794], [3.404, 3.259, 14.189], [6.883, 3.196, 5.83], [1.246, 6.174, 12.688], [4.858, 2.598, 14.04], [3.531, 8.483, 6.103], [1.493, 5.174, 13.907], [0.426, 2.668, 5.07], [2.395, 8.601, 11.885], [5.512, 3.273, 8.225], [0.095, 1.511, 8.057], [9.433, 6.221, 10.444], [2.635, 0.354, 15.596], [1.363, 5.892, 11.07], [10.179, 6.692, 12.913], [6.562, 4.777, 5.7], [4.841, 0.44, 10.589], [7.058, 1.329, 11.717], [8.415, 10.245, 9.013], [9.449, 0.382, 7.959], [4.343, 6.039, 6.025], [8.344, 2.953, 5.222], [6.206, 1.334, 10.365], [5.666, 2.761, 9.75], [5.728, 8.855, 12.196], [0.892, 5.282, 6.895], [4.426, 1.811, 5.983], [4.299, 2.592, 7.406], [5.72, 2.302, 5.135], [7.425, 1.827, 22.5], [0.387, 3.247, 18.804], [2.172, 0.684, 22.92], [0.482, 8.312, 18.767], [3.924, 1.834, 22.5], [5.508, 9.891, 14.999], [8.919, 0.197, 17.485], [2.169, 5.937, 22.928], [0.422, 3.087, 20.921], [9.172, 8.377, 22.869], [3.666, 6.878, 16.904], [1.174, 8.611, 14.863], [3.813, 3.064, 18.744], [5.677, 0.684, 22.923], [5.539, 2.066, 15.4], [5.69, 3.87, 19.118], [1.91, 1.991, 18.425], [9.348, 5.86, 17.113], [0.459, 9.928, 17.531], [0.42, 5.613, 21.113], [3.92, 7.087, 22.497], [2.39, 0.271, 17.54], [9.173, 9.745, 21.391], [7.584, 3.198, 18.64], [7.29, 8.276, 18.833], [3.594, 4.224, 17.157], [9.813, 8.602, 14.774], [9.015, 7.111, 18.614], [9.17, 5.935, 22.93], [0.421, 1.83, 22.5], [5.673, 9.748, 21.395], [6.254, 5.842, 14.64], [5.672, 5.94, 22.927], [2.28, 9.518, 19.242], [9.105, 9.558, 19.244], [2.166, 4.378, 19.291], [7.424, 0.362, 21.102], [5.671, 3.126, 22.875], [9.173, 3.122, 22.883], [2.171, 9.751, 21.391], [2.169, 8.378, 22.863], [0.421, 8.339, 20.91], [7.423, 7.084, 22.5], [0.421, 0.366, 21.105], [9.172, 4.494, 21.408], [7.431, 3.085, 20.921], [5.668, 8.38, 22.869], [0.881, 9.016, 11.562], [3.923, 8.339, 20.911], [0.453, 4.471, 17.168], [2.176, 5.725, 17.604], [9.467, 1.973, 18.32], [9.159, 10.286, 15.588], [5.643, 0.43, 16.69], [0.639, 7.026, 17.192], [7.427, 8.334, 20.913], [3.921, 5.612, 21.114], [4.026, 9.433, 17.219], [3.925, 0.365, 21.107], [5.672, 4.5, 21.405], [2.174, 3.125, 22.875], [4.288, 1.333, 17.946], [9.199, 4.352, 19.315], [8.017, 5.065, 12.634], [0.42, 7.086, 22.497], [5.616, 9.394, 19.364], [4.048, 8.098, 18.735], [9.171, 0.679, 22.921], [7.172, 1.518, 17.592], [7.424, 5.611, 21.114], [2.169, 4.498, 21.404], [3.924, 3.087, 20.918], [7.729, 4.56, 17.177], [9.246, 9.436, 13.01], [7.222, 9.504, 17.273], [3.357, 8.918, 15.022], [5.538, 5.447, 16.639], [8.913, 7.018, 15.628], [2.262, 7.036, 19.108], [5.818, 6.967, 18.422], [1.366, 3.132, 14.057], [6.867, 10.308, 13.279]]}, "structure_after_r2SCAN": {"cell_angstrom": [10.5, 10.5, 28.0], "elements": "O O O O O Si Si O Si Si Si Si O O O O O O Si O O O Si O Si Si O Si Si O O O O O O Si O O O O Si O O O O Si Si Si O O O Si Si Si O O O O O O O Si O O O Si O O Si Si O O Hf Hf O Hf Hf O Hf O O O O O Hf O O O O Hf O O Hf Hf Hf Hf Hf O Hf O O Hf Hf O O O O O O O O Hf O O Hf O Hf O O O O O Hf O O Hf O O O O O Hf O O O O Hf O Hf O O O Hf O O O O Bi Bi O O O Bi Bi", "tags": "1110001010101101001111000100110001011100111010110101001111011100011100002121211222111211111221211111222121112222222222212111111221222111211212221111111111", "positions_angstrom": [[7.166, 0.691, 9.282], [1.005, 7.902, 9.276], [7.874, 7.713, 11.996], [3.056, 2.138, 5.192], [9.836, 2.84, 7.485], [6.588, 8.017, 8.441], [8.888, 6.468, 11.943], [6.633, 6.939, 7.237], [2.594, 8.216, 9.11], [5.746, 5.693, 6.749], [6.467, 5.285, 13.121], [9.728, 3.36, 5.93], [9.168, 9.897, 10.43], [4.577, 1.506, 13.045], [7.892, 8.933, 8.287], [2.571, 1.474, 11.154], [4.562, 0.267, 6.359], [6.863, 2.815, 7.425], [6.304, 7.66, 11.538], [1.072, 3.397, 11.908], [5.659, 6.289, 12.114], [6.331, 7.491, 9.931], [1.737, 2.535, 6.026], [1.404, 1.349, 7.102], [3.181, 6.99, 6.605], [0.441, 6.448, 9.796], [0.522, 5.616, 8.434], [4.098, 9.515, 7.226], [10.109, 10.047, 11.724], [3.224, 9.945, 12.599], [2.936, 9.624, 8.377], [5.341, 8.984, 8.115], [10.031, 4.957, 6.055], [0.069, 1.07, 11.975], [1.696, 6.51, 6.204], [1.05, 2.018, 11.089], [3.245, 8.281, 10.588], [2.345, 7.471, 12.934], [3.284, 7.019, 8.239], [5.412, 4.876, 8.111], [3.835, 0.77, 11.814], [0.545, 1.892, 9.566], [5.846, 3.802, 13.084], [1.871, 3.975, 6.794], [3.463, 3.571, 14.179], [6.883, 3.196, 5.83], [1.227, 6.301, 12.672], [4.88, 2.844, 13.97], [3.531, 8.483, 6.103], [1.421, 5.288, 13.888], [0.426, 2.668, 5.07], [2.432, 8.702, 11.906], [5.512, 3.273, 8.225], [0.095, 1.511, 8.057], [9.43, 6.356, 10.399], [2.76, 0.894, 15.614], [1.374, 5.98, 11.064], [10.183, 6.836, 12.857], [6.562, 4.777, 5.7], [4.881, 0.514, 10.631], [7.05, 1.45, 11.778], [8.43, 10.24, 9.025], [9.449, 0.382, 7.959], [4.343, 6.039, 6.025], [8.344, 2.953, 5.222], [6.242, 1.4, 10.397], [5.692, 2.801, 9.757], [5.73, 8.995, 12.231], [0.892, 5.282, 6.895], [4.426, 1.811, 5.983], [4.299, 2.592, 7.406], [5.72, 2.302, 5.135], [7.63, 2.497, 22.553], [0.592, 3.882, 18.86], [2.377, 1.354, 22.973], [0.662, 8.97, 18.825], [4.129, 2.504, 22.553], [5.689, 10.267, 15.097], [9.101, 0.855, 17.519], [2.374, 6.607, 22.981], [0.627, 3.757, 20.974], [9.377, 9.047, 22.922], [3.835, 7.54, 16.943], [1.315, 9.119, 14.86], [4.021, 3.695, 18.784], [5.882, 1.353, 22.976], [5.634, 2.421, 15.334], [5.891, 4.491, 19.181], [2.109, 2.635, 18.46], [9.535, 6.462, 17.252], [0.645, 10.548, 17.564], [0.625, 6.282, 21.166], [4.125, 7.757, 22.55], [2.586, 0.906, 17.574], [9.378, 10.415, 21.444], [7.775, 3.817, 18.69], [7.478, 8.926, 18.905], [3.867, 4.897, 17.211], [9.957, 9.183, 14.933], [9.21, 7.77, 18.714], [9.375, 6.605, 22.983], [0.626, 2.5, 22.554], [5.878, 10.418, 21.448], [6.345, 5.894, 14.609], [5.877, 6.609, 22.98], [2.466, 10.189, 19.294], [9.303, 10.24, 19.296], [2.38, 5.024, 19.337], [7.63, 1.032, 21.155], [5.876, 3.796, 22.928], [9.378, 3.792, 22.936], [2.376, 10.421, 21.444], [2.374, 9.048, 22.916], [0.626, 9.008, 20.964], [7.628, 7.754, 22.553], [0.626, 1.035, 21.158], [9.377, 5.164, 21.461], [7.636, 3.755, 20.974], [5.873, 9.05, 22.922], [0.951, 9.183, 11.528], [4.128, 9.009, 20.964], [0.657, 5.106, 17.245], [2.37, 6.383, 17.667], [9.65, 2.627, 18.366], [9.366, 10.945, 15.619], [5.827, 0.966, 16.728], [0.815, 7.668, 17.27], [7.632, 9.004, 20.966], [4.126, 6.282, 21.167], [4.199, 10.071, 17.286], [4.13, 1.035, 21.16], [5.877, 5.17, 21.458], [2.379, 3.795, 22.928], [4.472, 1.987, 17.928], [9.399, 5.013, 19.356], [8.031, 5.221, 12.55], [0.625, 7.756, 22.55], [5.823, 10.103, 19.403], [4.25, 8.754, 18.808], [9.376, 1.349, 22.974], [7.341, 2.144, 17.625], [7.629, 6.281, 21.167], [2.374, 5.168, 21.457], [4.129, 3.757, 20.971], [7.89, 5.185, 17.245], [9.361, 9.592, 13.076], [7.455, 10.112, 17.31], [3.463, 9.441, 15.048], [5.731, 6.089, 16.629], [9.023, 7.612, 15.778], [2.458, 7.687, 19.176], [5.988, 7.641, 18.573], [1.443, 3.248, 13.996], [6.95, 10.397, 13.279]]}, "run_times": ["melt and quench of 2 cells with the learned potential PET-MAD, 64 runs (154 atoms): 1,754 to 5,091 s each on 4 vCPUs (AMD EPYC, Intel Xeon).", "r²SCAN relaxation, 128 runs (154 atoms): 95 to 1,143 s each on 16 vCPUs (AMD EPYC, Intel Xeon).", "HSE06 single point, 4 runs (154 atoms): 344 to 1,081 s each on 16 vCPUs (AMD EPYC, Intel Xeon)."]}